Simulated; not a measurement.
{"formula": "TaNbMnRu", "space_group": "P4mm", "property": "Bader charges", "method": {"name": "r²SCAN, with Bader's analysis of the density", "program": "our DFT code", "known_error": "In our tests on over 100 crystals, our DFT code's and VASP's mean charges of an element differed by 0.01 e in the median, and by about 0.3 e at most, in perchlorates, where our DFT code's match a calculation with all the electrons."}, "notes": ["A Bader charge is not an oxidation state: in a salt it's usually smaller, and in an alloy it also counts how the atoms share the space.", "Our own script averages the atoms' charges, and gives any maximum of the density on a bond between two like atoms of a non-metal or metalloid to those atoms.", "Electrons between the atoms, as in an electride, count as an atom's unless the density has a maximum there.", "The values leave out spin–orbit coupling."], "structure": {"cell": {"a": 3.086, "c": 6.272}, "sites": [["Ta", "1a", 0, 0, 0], ["Nb", "1a", 0, 0, 0.4744], ["Mn", "1b", 0.5, 0.5, 0.235], ["Ru", "1b", 0.5, 0.5, 0.7449]], "relaxed_in": "r²SCAN", "starting_structure": "a calculated one from the Alexandria database"}, "values": {"mean_charges_e": {"Ta": 0.96, "Nb": 0.9, "Mn": -0.63, "Ru": -1.23}, "mean_basin_volumes_Å3": {"Ta": 13.9, "Nb": 13.9, "Mn": 13.7, "Ru": 18.3}}, "ground_state": {"method": "r²SCAN", "program": "our DFT code", "energy_above_hull_meV_per_atom": 63, "magnetic_order": "none"}, "run_times": {"this_property": ["Our DFT code, r²SCAN single point with Bader charges (4 atoms, 3,388 k-points): 34 s on 4 vCPUs (AMD EPYC)."]}}